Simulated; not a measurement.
{"formula": "C9H19AlN2", "space_group": "Pmmn", "property": "band gap", "method": {"name": "HSE06, without phonons or spin–orbit coupling, but for the values that name the coupling", "program": "dft", "known_error": ""}, "notes": ["Coordinates of k are in the reciprocal axes of the conventional cell."], "values": {"band_gap_eV": 3.25, "gap_type": "indirect", "valence_top_at": "zone-boundary point k = (0, 0, 0.5)", "conduction_bottom_at": "Γ", "least_direct_gap_eV": 3.28, "least_direct_gap_at": "zone-boundary point k = (0, 0, 0.5)", "band_gap_with_spin_orbit_eV": 3.25}, "structure": {"origin_choice": 2, "cell": {"a": 7.3, "b": 9.036, "c": 7.87}, "sites": [["N", "4e", 0.25, 0.0939, 0.1377], ["H", "2a", 0.25, 0.25, 0.7531], ["H", "4e", 0.25, 0.0072, 0.7242], ["H", "4e", 0.25, 0.5491, 0.3466], ["H", "4f", 0.6022, 0.25, 0.3739], ["H", "8g", 0.0256, 0.1533, 0.5266], ["H", "8g", 0.1296, 0.5924, 0.8825], ["H", "8g", 0.1284, 0.6182, 0.1703], ["Al", "2a", 0.25, 0.25, 0.2997], ["C", "2a", 0.25, 0.25, 0.8904], ["C", "4e", 0.25, 0.1109, 0.9698], ["C", "4e", 0.25, 0.5234, 0.8579], ["C", "4e", 0.25, 0.5553, 0.2082], ["C", "4f", 0.0279, 0.25, 0.4423]], "relaxed_in": "r²SCAN+rVV10", "starting_structure": "a measured one from the Crystallography Open Database"}, "ground_state": {"method": "r²SCAN+rVV10", "program": "dft", "energy_above_hull_meV_per_atom": 139, "band_gap_eV": 2.5, "magnetic_order": "none"}, "notes_on_the_results": {"notes": ["Spin–orbit coupling doesn't change the gap in r²SCAN on this structure, and so is taken not to change HSE06's.", "The remaining notes are on the crystal's structure and ground state.", "Its volume ends 9% smaller than in the measured structure from which it began. The calculation leaves out thermal and zero-point expansion."]}, "run_times": {"this_property": ["HSE06 single point with band energies (62 atoms, 24 k-points, bands at 4 k-points): 55 s on 32 vCPUs (Intel Xeon).", "r²SCAN single point, 2 runs (62 atoms): 4 s (24 k-points) and 8 s (80 k-points) on 16 vCPUs (AMD EPYC).", "r²SCAN single point with band energies, 2 runs (62 atoms, 24 k-points): 5 s (bands at 9 k-points) and 9 s (bands at 57 k-points) on 16 vCPUs (AMD EPYC).", "r²SCAN+SOC single point with band energies (62 atoms, 24 k-points, with a search for the band edges over many further k-points): 13 s on 16 vCPUs (AMD EPYC).", "Together these used 40 vCPU-minutes.", "Of these, the runs added for a study of the band edges with spin–orbit coupling (methods run: r²SCAN, r²SCAN+SOC) used 10 vCPU-minutes.", "A calculation may also rest on runs that weren't added for it."]}}